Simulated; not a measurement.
{"material": "amorphous SiO₂/largely crystalline HfO₂ with an oxide layer of 50% Al and 50% In", "family": "dipole layers between amorphous silica and largely crystalline hafnia", "design": {"dopant": "Al", "codopant": "In", "share": 50}, "added_cations_1e14_per_cm2": {"Al": 3.63, "In": 3.63}, "method": "Learned potentials made this structure. NEP89 quenched the two films, and PET-MAD relaxed them, and then, with every mass set to 25 u, melted the middle of the stack at 5000 K, held it at 3200 K for 4.5 ps, cooled it to 1400 K in 9 ps and then to 100 K, and relaxed it. r²SCAN at 500 eV (PAW, Γ point, dipole correction) then relaxed it for up to 12 steps, towards 0.12 eV/Å. Atoms tagged 0 stayed where the potentials put them, and those tagged 2 moved as one body. The undoped stacks' and crystalline oxides' values were calculated beforehand in the DFT code, with the same PAW files. A threshold shift is the vacuum step of a blank, which is the same stack with a layer of HfO₂, less this stack's.", "check_against_measurements": "This method missed its check: for six elements, differences between mean shifts were 0.32 V off, where 0.25 was allowed and predicting no change gives 0.44. That supports a large change's direction, and not its size. The other quantities are unchecked. Measured with Al alone, in other stacks: +40 mV for each 10¹⁴/cm² (Suarez-Segovia et al., IEEE Electron Device Letters), and +0.12 V for 0.56 nm of its oxide (Zheng et al., IEEE Transactions on Electron Devices, 2022). No measured shift was compared for In.", "limits": "There is no silicon channel, gate metal or fixed charge, and the layer was put at the interface by hand. The potentials have no explicit long-range electrostatics. PET-MAD's energies favour large dipoles more than r²SCAN's do, so it probably exaggerates differences between layers. The slab's free faces can set its gap. The melt's height is fixed by an assumed volume for each oxide, which the added thickness mostly repeats.", "note": "This is one small glass. Its step scatters from glass to glass by 0.6 to 1.2 V, depending on the layer, so only the mean of many is a prediction. A state's shares are as the DFT code divides it among the atoms, and another division would give other shares.", "zero_of_the_shifts": "The blank only adds HfO₂ to HfO₂, which should shift nothing, yet its vacuum step lies 0.26 ± 0.05 V from that of the stack with no layer, for an unknown cause. So the zero of these shifts is unsure by about that much, and those from the blank were mostly more negative than the measured ones.", "threshold_shift_of_all_cells_V": {"mean": 0.037, "standard_error": 0.075, "cells": 128, "mean_from_the_stack_with_no_layer": 0.302}, "r2SCAN": {"vacuum_step_hafnia_less_silica_eV": -0.94, "slab_gap_eV": 2.713, "highest_filled_state_shares": {"O": 0.95, "Si": 0.0, "Hf": 0.04, "In": 0.01, "Al": 0.01}, "lowest_empty_state_shares": {"O": 0.53, "Si": 0.03, "Hf": 0.03, "In": 0.39, "Al": 0.02}, "threshold_shift_V": -0.851, "largest_force_left_eV_per_angstrom": 0.457, "dopants": {"Al": {"effective_coordination_number": 4.36, "oxygen_bond_angstrom": 1.807, "share_of_its_oxygens_on_Si": 0.33, "share_of_its_oxygens_on_Hf": 0.47}, "In": {"effective_coordination_number": 4.58, "oxygen_bond_angstrom": 2.12, "share_of_its_oxygens_on_Si": 0.44, "share_of_its_oxygens_on_Hf": 0.38}}, "Si_O_Si_bridges": 44, "oxygens_on_one_Si": 8, "O_O_bonds": 0}, "structure_from_the_learned_potentials": {"cell_angstrom": [10.5, 10.5, 29.0], "elements": "O O Si O Si O Si O O O O Si O Si O O Si O O O O O O Si O O O O Si O O O Si Si Si O O Si O O Si O Si O O Si Si O O Si O Si Si O Si Si O O O O O O O O O O O Si O O Si Si Hf O O Hf O Hf Hf O O O O O O Hf O Hf O O O O O Hf Hf O Hf Hf O O Hf Hf O O Hf Hf Hf O O Hf O Hf O O O O O O Hf Hf O O O Hf O Hf O O O O O O O O O O O O Hf O O O Hf Hf In O O O Al Al In O O O In O In O O Al O Al O O", "tags": "11100011000100101010111111001111011110100100110001010000101110011011010122222211221222221121222212211121121121211122221212121121112111112112112111111111111111111111", "positions_angstrom": [[4.194, 5.459, 12.924], [8.072, 3.453, 10.47], [0.595, 6.103, 10.957], [10.055, 2.446, 9.196], [4.059, 4.326, 6.246], [10.076, 6.903, 8.038], [5.407, 9.621, 14.224], [7.787, 1.516, 12.907], [9.13, 8.247, 6.159], [6.52, 6.773, 8.001], [8.006, 0.011, 6.091], [4.581, 9.009, 11.168], [5.602, 4.932, 6.18], [1.937, 6.441, 5.938], [1.17, 7.228, 9.964], [5.473, 0.71, 6.829], [7.433, 7.361, 14.066], [7.048, 4.171, 8.233], [7.612, 7.703, 12.466], [9.766, 10.467, 7.944], [8.864, 0.637, 10.537], [5.648, 8.265, 10.175], [3.989, 10.352, 10.35], [2.995, 1.073, 9.754], [7.184, 5.721, 10.674], [9.699, 6.604, 11.693], [3.003, 5.303, 5.4], [2.064, 6.485, 7.564], [9.126, 1.307, 12.015], [9.755, 3.804, 17.875], [3.145, 2.709, 10.034], [4.132, 9.236, 15.126], [3.913, 1.186, 6.673], [8.146, 6.932, 11.179], [6.88, 4.33, 9.842], [5.177, 9.531, 12.596], [1.671, 6.03, 12.173], [9.46, 9.825, 6.454], [5.335, 3.935, 9.968], [7.665, 1.368, 8.286], [1.809, 9.397, 6.196], [8.203, 7.864, 9.866], [6.841, 5.403, 7.178], [6.835, 9.361, 8.205], [10.264, 0.381, 12.727], [9.705, 3.415, 10.428], [6.793, 7.977, 9.06], [0.389, 10.054, 5.67], [3.007, 0.001, 5.963], [6.966, 1.914, 14.27], [3.948, 2.685, 5.954], [3.794, 4.102, 9.408], [1.074, 7.456, 8.399], [0.328, 6.162, 5.633], [9.141, 1.09, 8.96], [9.542, 6.713, 6.511], [2.339, 0.519, 12.97], [3.537, 4.511, 7.727], [0.107, 4.74, 10.246], [2.792, 2.709, 15.144], [3.274, 5.358, 10.312], [3.166, 1.264, 8.118], [1.465, 8.93, 7.758], [9.974, 2.709, 11.855], [3.614, 7.733, 11.537], [2.218, 7.992, 5.434], [1.04, 8.864, 12.004], [3.318, 6.138, 11.776], [8.254, 5.712, 6.398], [1.56, 0.581, 10.449], [6.946, 0.243, 7.335], [1.236, 10.465, 11.957], [9.823, 8.83, 23.162], [2.819, 2.333, 21.594], [8.068, 4.737, 23.589], [8.071, 0.922, 22.074], [9.817, 2.335, 21.591], [4.57, 0.922, 22.077], [4.636, 5.214, 18.04], [8.038, 3.7, 19.655], [2.819, 7.58, 21.577], [1.071, 9.974, 23.594], [9.883, 6.517, 17.787], [8.074, 9.979, 23.595], [9.821, 5.053, 21.774], [6.321, 8.831, 23.166], [6.319, 10.307, 21.785], [1.072, 6.168, 22.057], [2.764, 4.139, 17.777], [4.628, 4.869, 15.906], [4.567, 9.978, 23.6], [4.031, 1.695, 17.564], [9.826, 7.581, 21.574], [2.821, 3.586, 23.175], [6.32, 3.589, 23.17], [8.068, 2.293, 23.546], [2.785, 2.539, 19.258], [9.819, 3.587, 23.173], [9.822, 10.307, 21.779], [6.37, 9.208, 17.922], [4.784, 10.461, 18.318], [7.999, 5.122, 18.143], [4.572, 2.291, 23.55], [4.528, 1.166, 19.949], [6.322, 7.779, 19.448], [1.071, 0.922, 22.073], [9.856, 2.522, 19.48], [1.08, 6.526, 19.899], [1.07, 7.532, 23.533], [9.814, 7.869, 19.424], [1.071, 4.731, 23.591], [1.086, 5.243, 18.328], [2.932, 9.56, 17.932], [4.523, 6.441, 19.802], [6.321, 5.054, 21.769], [8.073, 7.538, 23.528], [6.316, 2.333, 21.59], [2.822, 5.051, 21.777], [2.841, 7.992, 19.483], [8.071, 6.171, 22.055], [6.318, 3.929, 17.787], [4.572, 4.735, 23.591], [8.063, 8.929, 19.833], [2.82, 8.829, 23.165], [8.111, 1.171, 20.008], [8.044, 10.391, 18.42], [1.066, 2.288, 23.547], [4.524, 3.743, 19.528], [5.887, 3.19, 14.196], [8.678, 4.966, 16.048], [6.323, 7.584, 21.576], [1.086, 3.762, 19.709], [9.67, 9.227, 17.868], [9.581, 1.201, 17.934], [1.046, 9.005, 19.509], [6.349, 6.439, 17.915], [4.574, 7.537, 23.528], [6.496, 1.205, 18.038], [6.289, 2.63, 19.458], [2.82, 10.305, 21.781], [7.961, 2.205, 15.486], [4.62, 8.968, 19.768], [4.571, 6.17, 22.056], [0.836, 0.037, 18.006], [0.14, 7.897, 13.476], [5.897, 0.682, 14.612], [6.637, 6.017, 14.222], [8.993, 7.239, 14.642], [5.276, 4.983, 14.245], [1.637, 3.335, 16.322], [4.681, 2.723, 15.955], [0.908, 4.994, 16.28], [0.933, 7.309, 15.243], [1.2, 10.087, 15.996], [2.525, 8.38, 16.117], [6.688, 8.682, 14.632], [1.483, 1.138, 14.684], [2.778, 6.828, 17.765], [8.133, 6.404, 19.818], [9.242, 3.247, 16.113], [1.076, 1.155, 19.898], [10.051, 6.193, 15.944], [0.204, 2.644, 15.383], [1.535, 1.994, 17.614]]}, "structure_after_r2SCAN": {"cell_angstrom": [10.5, 10.5, 29.0], "elements": "O O Si O Si O Si O O O O Si O Si O O Si O O O O O O Si O O O O Si O O O Si Si Si O O Si O O Si O Si O O Si Si O O Si O Si Si O Si Si O O O O O O O O O O O Si O O Si Si Hf O O Hf O Hf Hf O O O O O O Hf O Hf O O O O O Hf Hf O Hf Hf O O Hf Hf O O Hf Hf Hf O O Hf O Hf O O O O O O Hf Hf O O O Hf O Hf O O O O O O O O O O O O Hf O O O Hf Hf In O O O Al Al In O O O In O In O O Al O Al O O", "tags": "11100011000100101010111111001111011110100100110001010000101110011011010122222211221222221121222212211121121121211122221212121121112111112112112111111111111111111111", "positions_angstrom": [[4.314, 5.648, 12.667], [8.098, 3.511, 10.462], [0.547, 6.149, 10.992], [10.055, 2.446, 9.196], [4.059, 4.326, 6.246], [10.076, 6.903, 8.038], [5.428, 9.854, 14.073], [7.772, 1.5, 12.671], [9.13, 8.247, 6.159], [6.52, 6.773, 8.001], [8.006, 0.011, 6.091], [4.546, 9.071, 11.075], [5.602, 4.932, 6.18], [1.937, 6.441, 5.938], [1.125, 7.258, 9.963], [5.473, 0.71, 6.829], [7.391, 7.616, 13.977], [7.048, 4.171, 8.233], [7.544, 7.779, 12.364], [9.766, 10.467, 7.944], [8.941, 0.574, 10.505], [5.622, 8.281, 10.141], [4.006, 10.428, 10.282], [2.975, 1.112, 9.727], [7.084, 5.738, 10.667], [9.608, 6.49, 11.672], [3.003, 5.303, 5.4], [2.064, 6.485, 7.564], [9.191, 1.324, 11.931], [9.689, 3.764, 17.365], [3.087, 2.743, 10.025], [4.251, 9.501, 15.152], [3.913, 1.186, 6.673], [8.127, 6.908, 11.157], [6.859, 4.334, 9.842], [5.139, 9.592, 12.503], [1.726, 5.979, 12.075], [9.46, 9.825, 6.454], [5.326, 3.862, 9.948], [7.665, 1.368, 8.286], [1.809, 9.397, 6.196], [8.201, 7.836, 9.839], [6.841, 5.403, 7.178], [6.835, 9.361, 8.205], [10.331, 0.431, 12.701], [9.734, 3.473, 10.387], [6.793, 7.977, 9.06], [0.389, 10.054, 5.67], [3.007, 0.001, 5.963], [6.984, 2.091, 13.962], [3.948, 2.685, 5.954], [3.792, 4.112, 9.387], [1.074, 7.456, 8.399], [0.328, 6.162, 5.633], [9.141, 1.09, 8.96], [9.542, 6.713, 6.511], [2.431, 0.25, 12.744], [3.537, 4.511, 7.727], [0.154, 4.768, 10.196], [2.877, 2.749, 14.643], [3.347, 5.461, 10.16], [3.166, 1.264, 8.118], [1.465, 8.93, 7.758], [10.013, 2.723, 11.795], [3.49, 7.871, 11.407], [2.218, 7.992, 5.434], [0.752, 8.806, 11.931], [3.292, 6.244, 11.606], [8.254, 5.712, 6.398], [1.525, 0.534, 10.317], [6.946, 0.243, 7.335], [1.232, 10.329, 11.775], [9.722, 8.739, 22.597], [2.719, 2.242, 21.029], [7.968, 4.646, 23.024], [7.971, 0.832, 21.509], [9.717, 2.244, 21.026], [4.47, 0.832, 21.512], [4.481, 5.19, 17.582], [7.896, 3.611, 19.048], [2.719, 7.49, 21.012], [0.97, 9.884, 23.029], [9.798, 6.437, 17.307], [7.974, 9.888, 23.03], [9.721, 4.963, 21.21], [6.221, 8.741, 22.601], [6.219, 10.217, 21.22], [0.972, 6.078, 21.492], [2.643, 4.052, 17.284], [4.48, 4.925, 15.502], [4.467, 9.888, 23.035], [3.983, 1.676, 17.06], [9.726, 7.49, 21.01], [2.721, 3.495, 22.61], [6.22, 3.499, 22.605], [7.968, 2.202, 22.981], [2.71, 2.412, 18.704], [9.719, 3.496, 22.608], [9.722, 10.217, 21.214], [6.306, 9.103, 17.36], [4.682, 10.349, 17.63], [7.869, 5.054, 17.573], [4.472, 2.2, 22.986], [4.434, 1.048, 19.359], [6.23, 7.721, 18.905], [0.971, 0.831, 21.508], [9.703, 2.44, 18.941], [1.007, 6.441, 19.355], [0.97, 7.442, 22.968], [9.71, 7.793, 18.888], [0.971, 4.64, 23.026], [0.933, 5.108, 17.865], [2.732, 9.537, 17.396], [4.428, 6.393, 19.314], [6.22, 4.964, 21.204], [7.973, 7.448, 22.963], [6.216, 2.243, 21.025], [2.722, 4.96, 21.212], [2.738, 7.937, 18.972], [7.971, 6.081, 21.49], [6.167, 3.823, 17.199], [4.472, 4.644, 23.026], [7.974, 8.862, 19.278], [2.72, 8.739, 22.6], [7.987, 1.089, 19.436], [7.953, 10.305, 17.847], [0.966, 2.197, 22.982], [4.413, 3.666, 19.017], [6.03, 3.432, 13.824], [8.675, 4.985, 15.492], [6.222, 7.493, 21.011], [0.969, 3.616, 19.187], [9.589, 9.141, 17.296], [9.504, 1.128, 17.406], [0.926, 8.925, 19.002], [6.234, 6.344, 17.42], [4.474, 7.447, 22.963], [6.401, 1.096, 17.435], [6.139, 2.508, 18.875], [2.72, 10.215, 21.216], [7.997, 2.272, 15.167], [4.516, 8.912, 19.128], [4.471, 6.079, 21.491], [0.731, -0.05, 17.504], [-0.02, 8.722, 13.829], [5.794, 0.966, 14.344], [6.503, 6.367, 14.28], [8.926, 7.524, 14.585], [5.329, 5.166, 13.981], [1.676, 3.377, 15.779], [4.736, 2.789, 15.543], [0.845, 4.964, 15.804], [0.945, 7.279, 14.882], [1.0, 9.926, 15.324], [2.577, 8.257, 15.666], [6.791, 9.051, 14.449], [1.588, 1.169, 14.348], [2.821, 6.768, 17.269], [8.038, 6.318, 19.258], [9.331, 3.321, 15.59], [0.986, 1.052, 19.307], [10.042, 6.218, 15.481], [0.251, 2.691, 14.822], [1.508, 1.837, 16.956]]}, "run_times": ["melt and quench of 2 cells with the learned potential PET-MAD, 64 runs (164 atoms): 1,983 to 5,738 s each on 4 vCPUs (AMD EPYC, Intel Xeon).", "r²SCAN relaxation, 128 runs (164 atoms): 97 to 1,461 s each on 16 vCPUs (AMD EPYC, Intel Xeon).", "HSE06 single point, 4 runs (164 atoms): 412 to 609 s each on 16 vCPUs (AMD EPYC)."]}